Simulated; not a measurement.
{"formula": "GeS", "space_group": "Imm2", "property": "electric field gradients and quadrupole couplings", "method": {"name": "r²SCAN+rVV10", "program": "dft", "known_error": "In our tests on 74 crystals, 83 quadrupole couplings of various elements lay typically 10% from the measured ones, and within 25% four times in five, though small ones can be far off."}, "notes": ["The gradients are for atoms at rest. Vzz is the tensor's principal value of largest size. A coupling is the size of eQVzz/h, for the isotope's tabulated quadrupole moment Q (Stone, IAEA, INDC(NDS)-0833, 2021)."], "caution": "The crystal's structure or ground state is in some doubt; see the notes after the results.", "values": {"sites": {"Ge": {"Vzz_1e21_V_per_m2": -9.42, "asymmetry": 0.09, "isotope": "73Ge", "quadrupole_coupling_size_MHz": 44.7, "highest_NQR_line_MHz": 7.44}, "S": {"Vzz_1e21_V_per_m2": -6.54, "asymmetry": 0.2, "Vzz_axis": "at 54° to its shortest bond (to Ge)", "isotope": "33S", "quadrupole_coupling_size_MHz": 11.0, "highest_NQR_line_MHz": 5.52}}}, "structure": {"cell": {"a": 3.564, "b": 12.023, "c": 4.46}, "sites": [["Ge", "4d", 0, 0.1433, 0], ["S", "4d", 0, 0.3379, 0.136]], "relaxed_in": "r²SCAN+rVV10", "starting_structure": "a calculated one from the Alexandria database"}, "ground_state": {"method": "r²SCAN+rVV10", "program": "dft", "energy_above_hull_meV_per_atom": 80, "magnetic_order": "none"}, "notes_on_the_results": {"notes": ["By Löwdin's projections, S's p orbital along the axis of Vzz holds 1.63 electrons, and the two across it 1.41 each on average. These counts move charge from anions to cations, so they compare only between sites with like neighbours, and to about 0.03 electron. In our tests such counts followed large changes of a gradient, but not always those of about 10%.", "The remaining notes are on the crystal's structure and ground state.", "Another structure of this formula, a measured one (COD 2107064) in space group Pnma, lies 60 meV per atom below the crystal.", "In r²SCAN+rVV10, a gap as narrow as this crystal's is often half the real one, or less."]}, "run_times": {"this_property": ["r²SCAN+rVV10 single point with electric field gradients (4 atoms, 405 k-points): 13 s on 4 vCPUs (AMD EPYC).", "r²SCAN+rVV10 single point (4 atoms, 405 k-points): 13 s on 4 vCPUs (AMD EPYC).", "Together these used 1.7 vCPU-minutes."]}}